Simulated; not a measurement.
{"formula": "C18H33N3O5", "space_group": "P1", "property": "relaxed structure and formation energy", "method": {"name": "r²SCAN+rVV10", "program": "dft", "known_error": "On molecular and organic crystals with hydrogen in our tests, none with a Hubbard U, it put 14 formation energies 0.1 eV per atom below their measured enthalpies, and made volumes 5% too small, on average. Its competing phases and elements may have used any of our builds. Put on one zero, their energies agreed within 0.13 meV per atom in nine of ten, but about one magnetic run in fifty ended in another state."}, "notes": ["The hull is built from a list of measured and predicted phases of these elements, in the same method. Most of those were relaxed by a learned potential and then loosely by DFT, which in a few left the potential's cell as it was.", "The formation energy leaves out zero-point energy, which matters with so much hydrogen, and in our tests those of compounds rich in N–H bonds lay 0.06 to 0.19 eV per atom below their measured enthalpies.", "The cohesive energy is relative to free atoms, and not to free molecules.", "An organic compound can lie far above the hull and still keep, since its bonds change only over high barriers.", "The groups are judged by their atoms' distances, and leave out bonds to metals.", "A label such as C1 counts that element's sites, in the structure's order.", "The formation energy is relative to graphite, H₂ molecules, O₂ molecules and N₂ molecules.", "Our list of phases has no other structure of this formula, so none was compared.", "In a crystal of molecules, the gap in r²SCAN+rVV10 was typically 35 to 45% narrower than by G₀W₀ in our tests."], "structure": {"cell": {"a": 4.761, "b": 5.784, "c": 19.513, "alpha": 84.29, "beta": 88.26, "gamma": 67.5}, "sites": [["C", "1a", 0, 0, 0], ["C", "1a", 0.0049, 0.7529, 0.0347], ["C", "1a", 0.0847, 0.716, 0.1108], ["C", "1a", 0.0723, 0.4723, 0.1435], ["C", "1a", 0.1182, 0.1113, 0.5433], ["C", "1a", 0.1277, 0.3344, 0.4958], ["C", "1a", 0.1488, 0.1458, 0.6188], ["C", "1a", 0.2048, 0.2363, 0.3059], ["C", "1a", 0.2939, 0.451, 0.8221], ["C", "1a", 0.2958, 0.6536, 0.766], ["C", "1a", 0.306, 0.2467, 0.3777], ["C", "1a", 0.3754, 0.5131, 0.8908], ["C", "1a", 0.4409, 0.0351, 0.2674], ["C", "1a", 0.4619, 0.7737, 0.2926], ["C", "1a", 0.5261, 0.1925, 0.8074], ["C", "1a", 0.8844, 0.5799, 0.5157], ["C", "1a", 0.9044, 0.3901, 0.6385], ["C", "1a", 0.916, 0.613, 0.5914], ["H", "1a", -0.0266, 0.4988, 0.9329], ["H", "1a", -0.0118, 0.212, 0.3071], ["H", "1a", 0.0664, 0.4459, 0.8258], ["H", "1a", 0.1347, 0.6299, 0.5989], ["H", "1a", 0.1386, 0.9854, 0.6518], ["H", "1a", 0.1199, 0.836, 0.7745], ["H", "1a", 0.167, 0.4202, 0.2784], ["H", "1a", 0.2125, 0.0224, 0.0098], ["H", "1a", 0.2563, 0.6037, 0.7157], ["H", "1a", 0.3079, 0.7232, 0.1175], ["H", "1a", 0.2963, 0.9387, 0.5284], ["H", "1a", 0.2347, 0.7682, 0.2944], ["H", "1a", 0.3526, 0.3428, 0.4994], ["H", "1a", 0.3731, 0.1509, 0.6276], ["H", "1a", 0.4802, 0.1454, 0.7571], ["H", "1a", 0.5225, 0.0437, 0.8462], ["H", "1a", 0.5156, 0.6725, 0.765], ["H", "1a", 0.5589, 0.7217, 0.3446], ["H", "1a", 0.5432, 0.3251, 0.1587], ["H", "1a", 0.6624, 0.0505, 0.2711], ["H", "1a", 0.6033, 0.6367, 0.2587], ["H", "1a", 0.7545, 0.1953, 0.8065], ["H", "1a", 0.6609, 0.5736, 0.5067], ["H", "1a", 0.68, 0.3805, 0.6339], ["H", "1a", 0.74, 0.7885, 0.6053], ["H", "1a", 0.7876, 0.733, 0.0275], ["H", "1a", 0.8122, 0.1566, 0.0196], ["H", "1a", 0.8966, 0.7384, 0.4819], ["H", "1a", 0.9675, 0.0107, 0.9444], ["H", "1a", 0.9002, 0.0944, 0.535], ["H", "1a", 0.9304, 0.4149, 0.6924], ["H", "1a", 0.9161, 0.8686, 0.1364], ["H", "1a", 0.8817, 0.2969, 0.4116], ["O", "1a", 0.2425, 0.539, 0.0074], ["O", "1a", 0.359, 0.0678, 0.195], ["O", "1a", 0.5722, 0.2152, 0.3904], ["O", "1a", 0.6113, 0.5495, 0.8987], ["O", "1a", 0.8316, 0.4388, 0.1495], ["N", "1a", 0.0851, 0.3018, 0.4246], ["N", "1a", 0.1762, 0.5163, 0.9406], ["N", "1a", 0.3416, 0.3005, 0.1656]], "relaxed_in": "r²SCAN+rVV10", "before_relaxation": {"source": "a measured one from the Crystallography Open Database", "space_group": "P1", "cell": {"a": 4.846, "b": 5.949, "c": 19.861, "alpha": 85, "beta": 88.23, "gamma": 68.31}, "sites": [["C", "1a", 0, 0, 0], ["C", "1a", 0.001, 0.7639, 0.0337], ["C", "1a", 0.0884, 0.7283, 0.1064], ["C", "1a", 0.093, 0.4889, 0.1407], ["C", "1a", 0.126, 0.1037, 0.5341], ["C", "1a", 0.1314, 0.3183, 0.4915], ["C", "1a", 0.153, 0.1319, 0.6093], ["C", "1a", 0.2183, 0.2623, 0.3025], ["C", "1a", 0.2803, 0.4698, 0.8227], ["C", "1a", 0.291, 0.6594, 0.7681], ["C", "1a", 0.3077, 0.2685, 0.3742], ["C", "1a", 0.3657, 0.525, 0.8905], ["C", "1a", 0.4565, 0.0866, 0.2636], ["C", "1a", 0.49, 0.8244, 0.2855], ["C", "1a", 0.493, 0.2232, 0.8064], ["C", "1a", 0.897, 0.5495, 0.5127], ["C", "1a", 0.917, 0.3614, 0.63], ["C", "1a", 0.93, 0.5724, 0.5866], ["H", "1a", 0.022, 0.5124, 0.9315], ["H", "1a", 0.0435, 0.2195, 0.3033], ["H", "1a", 0.0785, 0.4688, 0.8255], ["H", "1a", 0.1177, 0.5895, 0.5939], ["H", "1a", 0.1341, 0.9936, 0.6359], ["H", "1a", 0.1552, 0.8161, 0.7789], ["H", "1a", 0.1656, 0.4233, 0.2796], ["H", "1a", 0.1953, 0.0044, 0.002], ["H", "1a", 0.2365, 0.6222, 0.7256], ["H", "1a", 0.2842, 0.7354, 0.1098], ["H", "1a", 0.2894, 0.9607, 0.5213], ["H", "1a", 0.3064, 0.8035, 0.2775], ["H", "1a", 0.3255, 0.3299, 0.4975], ["H", "1a", 0.347, 0.135, 0.6181], ["H", "1a", 0.445, 0.1883, 0.763], ["H", "1a", 0.4786, 0.1027, 0.8402], ["H", "1a", 0.4889, 0.6603, 0.7651], ["H", "1a", 0.5371, 0.7901, 0.3328], ["H", "1a", 0.547, 0.3774, 0.1565], ["H", "1a", 0.6456, 0.1078, 0.269], ["H", "1a", 0.6457, 0.7153, 0.26], ["H", "1a", 0.6923, 0.2215, 0.8056], ["H", "1a", 0.7016, 0.5486, 0.5043], ["H", "1a", 0.7231, 0.3507, 0.6259], ["H", "1a", 0.7723, 0.7183, 0.5998], ["H", "1a", 0.8053, 0.7535, 0.0293], ["H", "1a", 0.8624, 0.132, 0.0228], ["H", "1a", 0.9171, 0.6877, 0.4863], ["H", "1a", 0.9407, 0.0147, 0.9536], ["H", "1a", 0.9424, 0.0804, 0.5263], ["H", "1a", 0.9462, 0.3811, 0.6769], ["H", "1a", 0.9502, 0.8601, 0.13], ["H", "1a", 0.957, 0.3034, 0.4065], ["O", "1a", 0.2287, 0.5578, 0.0047], ["O", "1a", 0.3795, 0.1127, 0.1923], ["O", "1a", 0.5567, 0.26, 0.3882], ["O", "1a", 0.5996, 0.5519, 0.8996], ["O", "1a", 0.8643, 0.446, 0.1457], ["N", "1a", 0.1005, 0.2912, 0.4205], ["N", "1a", 0.1656, 0.5405, 0.9382], ["N", "1a", 0.3564, 0.3407, 0.1641]]}}, "values": {"formation_energy_eV_per_atom": -0.264, "energy_above_hull_meV_per_atom": 161, "cohesive_energy_eV_per_atom": 4.41, "band_gap_eV": 5.08, "gap_is_direct": false, "least_direct_gap_eV": 5.11, "density_g_per_cm3": 1.25, "volume_Å3_per_atom": 8.37, "magnetic_order": "none", "covalent_groups_of_non_metals_per_formula_unit": {"C18H33N3O5": 1}, "dimensions_of_bonding": 0, "is_polar": true, "nearest_neighbours_Å": {"H–N": 1.02, "C–H": 1.09, "C–O": 1.23, "O–N": 1.38}, "neighbours": {"C1, C10, C14 and C15": "3 H at 1.09 Å and 1 C at 1.51 to 1.53 Å", "C2 and C13": "1 H at 1.10 Å, 1 O at 1.45 to 1.46 Å and 2 C at 1.51 to 1.52 Å", "C3, C5, C7, C8, C16, C17 and C18": "2 H at 1.09 to 1.10 Å (106 to 108° apart) and 2 C at 1.51 to 1.53 Å (C–C–C 110 to 113°)", "C4, C11 and C12": "1 O at 1.23 to 1.24 Å, 1 N at 1.33 to 1.34 Å (O–C–N 124°) and 1 C at 1.51 to 1.52 Å", "C6": "1 H at 1.09 Å, 1 N at 1.45 Å and 2 C at 1.53 Å", "C9": "1 H at 1.09 Å and 3 C (2 at 1.52 and 1 at 1.53 Å)", "H1 and H33": "1 N at 1.02 to 1.03 Å, facing 1 O at 1.77 to 1.78 Å (N–H···O 161 to 167°)", "H2, H3, H4, H5, H6, H7, H8, H9, H10, H11, H12, H13, H14, H15, H16, H17, H18, H20, H21, H22, H23, H24, H25, H26, H27, H28, H29, H30, H31 and H32": "1 C at 1.09 to 1.10 Å", "H19": "1 N at 1.03 Å, facing 1 O at 1.73 Å (N–H···O 167°)", "O1 and O2": "1 N at 1.38 Å and 1 C at 1.45 to 1.46 Å (N–O–C 110 to 111°)", "O3, O4 and O5": "1 C at 1.23 to 1.24 Å", "N1": "1 H at 1.02 Å and 2 C at 1.34 and 1.45 Å (C–N–C 124°)", "N2 and N3": "1 H at 1.03 Å, 1 C at 1.33 to 1.34 Å and 1 O at 1.38 Å (C–N–O 119 to 120°)"}, "lowest_mixture_of_other_formulas": [{"formula": "NH3·H2O", "space_group": "Pbca", "share_of_atoms": 0.356, "formation_energy_eV_per_atom": -0.675}, {"formula": "CH4", "space_group": "I-43m", "share_of_atoms": 0.297, "formation_energy_eV_per_atom": -0.258, "structure_is_from": "the Materials Project"}, {"formula": "C", "share_of_atoms": 0.246}, {"formula": "H2O", "space_group": "R-3", "share_of_atoms": 0.102, "formation_energy_eV_per_atom": -1.067, "structure_is_from": "the Materials Project"}], "energy_above_that_mixture_meV_per_atom": 161}, "measured": ["The calculation began from the structure of COD 4112660 (Journal of the American Chemical Society, 2004, doi:10.1021/ja049976s)."], "notes_on_the_results": {"notes": ["DFT reaches this structure both by itself and after a learned potential has taken the relaxation's first steps. No distortion of lower symmetry was looked for, except any that an order of spins or orbitals brings, so the crystal may be unstable against one.", "Its volume ends 7% smaller than in the measured structure from which it began. The calculation leaves out thermal and zero-point expansion.", "The strongest bonds, judged by their lengths, form separate C₁₈H₃₃O₅N₃ groups, and the shortest contact between those is H–O at 1.73 Å. Between atoms other than H it is O–N at 2.74 Å.", "No moments survive from a start with parallel spins.", "The band gap is indirect, from the zone-boundary point k = (0, 0, 0.5) to the zone-boundary point k = (0, 0.5, 0). The least direct gap lies at the zone-boundary point k = (0, 0.5, 0). Here k is in the reciprocal axes of the conventional cell."]}, "run_times": {"relaxation_and_ground_state": ["The learned potential PET-MAD, first guess at the structure, which DFT may not use (59 atoms): 97 s on 4 vCPUs (AMD EPYC).", "r²SCAN+rVV10 single point, 2 runs (59 atoms, 20 k-points, spin-polarised): 19 to 22 s each on 16 vCPUs (AMD EPYC).", "r²SCAN+rVV10 relaxation, 3 runs (59 atoms): from 30 s (16 k-points, 13 steps) to 52 s (20 k-points, 13 steps) on 16 vCPUs (AMD EPYC), summing to 1.9 min.", "r²SCAN+rVV10 single point with band energies, 2 runs (59 atoms, 20 k-points): 27 s (bands at 45 k-points) and 39 s (bands at 88 k-points) on 16 vCPUs (AMD EPYC).", "Together these used 65 vCPU-minutes."]}}